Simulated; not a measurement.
{"formula": "Cs3Bi2Br9", "space_group": "P-3m1", "property": "an insulator's band gap by Slater's half-occupation idea, a semilocal stand-in for GW", "method": {"name": "the DFT-1/2 method, starting from the crystal as relaxed in r²SCAN+rVV10", "program": "VASP 6.6.1; Quantum ESPRESSO 7.5 for the free atoms' tabulated potentials", "run_in": "PBEsol-1/2", "in_general": "Ferreira, Marques and Teles's method (2008) adds to PBEsol the change in an atom's potential on losing half an electron, cut off to give the widest gap. It is self-consistent, without spin–orbit coupling. Against Tran and Blaha's measured gaps (2017), ours average 0.3 eV too wide for 32 semiconductors (at worst 1.0), and too narrow for five wide-gap oxides (0.5), seven wide-gap halides (1.0), and copper(I) oxide and halides (0.9). Quantum ESPRESSO's atomic code gives that change in the potential, and VASP the levels. Our own scripts trim the change, add it to the PAW data, choose the shells and radii, and find the band edges.", "caveats": ["Its base functional and its rule for d shells were kept here partly because the alternatives overshot measured gaps further, and this crystal may have been among those compared."]}, "values": {"band_gap_in_PBEsol-1/2_in_eV": 3.64, "excess_of_the_least_direct_gap_over_the_band_gap_in_PBEsol-1/2_in_eV": 0}, "structure": {"cell": {"a": 7.896, "c": 9.798}, "sites": [["Cs", "1a", 0, 0, 0], ["Cs", "2d", "1/3", "2/3", 0.336], ["Bi", "2d", "1/3", "2/3", 0.8068], ["Br", "3e", 0.5, 0, 0], ["Br", "6i", 0.1638, 0.8362, 0.6593]], "relaxed_in": "r²SCAN+rVV10", "starting_structure": "a measured one from the Crystallography Open Database"}, "notes_on_the_results": {"notes": ["Band gap in PBEsol-1/2, by VASP, on the structure that r²SCAN+rVV10 gave: 3.64 eV, direct, at Γ.", "In plain PBEsol, the valence top's projection on the atoms' orbitals is 76% Br p and 24% Bi s. Bi 6s held at least a quarter of the top at a later stage, once another shell had been corrected. Half an electron was taken from each of Br 4p and Bi 6s.", "The radii were scanned on a coarser k-mesh, where plain PBEsol gives a gap of 2.36 eV. Each shell was scanned with the other kept shells corrected. With Br 4p's potential cut off at 1.57, 1.84 and 2.15 Å, the gap is 3.50, 3.64 and 3.47 eV, against 2.49 without it, so 1.83 Å was taken, at the peak of a curve through those. With Bi 6s's potential cut off at 0.81, 0.95 and 1.11 Å, the gap is 3.62, 3.64 and 3.61 eV, against 3.49 without it, so 0.93 Å was taken, at the peak of a curve through those.", "With the correction, the projection is 75% Br p and 25% Bi s at the valence top, and 65% Bi p and 18% Br p at the conduction bottom. Spin–orbit coupling, which is left out, would lower a bottom of Bi p and narrow the gap.", "Band gap in r²SCAN+rVV10 itself, by our DFT code in the ground state: 2.76 eV, indirect, from a point near k = (0.11, 0.11, 0) to Γ. Here k is in the reciprocal axes of the conventional cell."]}, "run_times": {"this_calculation": ["VASP, PBEsol-1/2 ground state and band-edge search, with the coarser runs that choose the correction (14 atoms, 18 k-points): 11 min on 16 vCPUs (AMD EPYC)."]}}